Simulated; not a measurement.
{"formula": "Sr2Nb5O9", "space_group": "P4/mmm", "property": "thermal expansion", "method": {"name": "harmonic phonons by finite displacements in r²SCAN", "program": "Our DFT code for the forces and phonopy 4.13 for the interpolation, with our own scripts for the force constants and sums", "known_error": "In our tests of r²SCAN, 11 of 136 crystals with a measured structure had an imaginary mode, and in 7 crystals whose lowest mode was at 20i to 73i cm⁻¹, VASP's lay within 9 cm⁻¹ of it."}, "notes": ["The electrons are smeared by 0.15 eV, which weakens any anomaly that comes from the Fermi surface.", "In a metal an imaginary mode can depend on the functional: in our test on a compound without moments, one of about 70i cm⁻¹ in r²SCAN was a real 75 in PBEsol.", "The k-points can move a metal's low modes far: in our tests a denser mesh raised one by half in one metal, and made a large imaginary one real in another."], "caution": "Some of these results are doubtful; see the notes after them.", "structure": {"cell": {"a": 4.15, "c": 12.038}, "sites": [["Sr", "2g", 0, 0, 0.1697], ["Nb", "1c", 0.5, 0.5, 0], ["Nb", "2e", 0, 0.5, 0.5], ["Nb", "2h", 0.5, 0.5, 0.3353], ["O", "1b", 0, 0, 0.5], ["O", "2f", 0, 0.5, 0], ["O", "2h", 0.5, 0.5, 0.1612], ["O", "4i", 0, 0.5, 0.3226]], "relaxed_in": "r²SCAN", "starting_structure": "a measured one from the Crystallography Open Database"}, "values": {"mean_linear_expansion_at_300_K_1e-6_per_K": null}, "ground_state": {"method": "r²SCAN", "program": "our DFT code", "energy_above_hull_meV_per_atom": 17, "magnetic_order": "none"}, "notes_on_the_results": {"notes": ["No expansion was calculated, since the quasi-harmonic approximation needs every phonon to be real.", "There are imaginary modes at 2 of the 6 wavevectors that were calculated. The lowest calculated mode is 32i cm⁻¹ at M. It has 100% of its kinetic energy on O, and moves the atoms mostly perpendicular to c. O moves furthest. So the crystal, as calculated, would distort at 0 K, unless zero-point motion prevents it. Heat can make such a structure stable, which harmonic phonons can't show."]}, "run_times": {"this_property": ["Our DFT code, r²SCAN single point, 52 runs: from 26 s (16 atoms, 256 k-points) to 10 min (32 atoms, 128 k-points) on 4 vCPUs, summing to 2.4 h.", "Our DFT code, r²SCAN single point, 18 runs (32 atoms, 400 k-points): 1.8 to 5.9 min each on 16 vCPUs, summing to 53 min.", "Our DFT code, r²SCAN single point (32 atoms, 400 k-points): 7 s on one H100 GPU.", "phonopy, phonon spectrum and thermal properties from given force constants (16 atoms): 2 s on 4 vCPUs (AMD EPYC).", "phonopy, phonon density of states from given force constants (16 atoms): 2 s on 4 vCPUs (AMD EPYC).", "Together these used 24 vCPU-hours and 7 s of an H100."]}}